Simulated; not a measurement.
{"property": "adsorption energy", "adsorbate": "Br2", "adsorbate_name": "bromine", "adsorbate_formula": "Br2", "surface": "bare NiAl(110)", "series": ["Adsorption of the halogens on bare NiAl(110), changing the halogen", "Adsorption of Br2 on bare silicides and aluminides, changing the compound"], "definition": "The energy of the slab with one adsorbate, less those of the relaxed clean slab and the free adsorbate, so that a negative one means binding. It has no zero-point, thermal or spin–orbit term.", "method": "Plane-wave PAW DFT, with a dipole correction and Gaussian smearing of 0.2 eV, extrapolated to none. r²SCAN+rVV10 relaxed the slabs at a cutoff of 570 eV with a shifted 2×2 mesh, and their energies are single points with a Γ-centred 3×3 mesh. rev-vdW-DF2, vdW-DF2 and RPBE each relaxed the lowest structure and its references again, with no search of its own (so a looser form may be lower in it) and with the slab scaled to its own lattice, at 510 eV (570 for vdW-DF2). The free adsorbate is in a box, at Γ with 0.01 eV of smearing. The DFT code's cutoffs are the middle of a smooth edge, and its single points have its search for lower electronic states. The slab's runs have no spin.", "slab": "The slab was cut from the bulk crystal, with 4 atomic layers. The lowest 2 are held at the bulk's places. Its cell has 32 Ni and 32 Al, and one adsorbate on one side, which is 1.08 per nm².", "search": "The learned potential PET-MAD with D3 and another learned potential proposed poses from 208 starts and 24 further moves. DFT took a few steps in 7 trials, and went on to relax 2. The search was for the whole molecule, and didn't look for its reactions, whose products may lie much lower. Starts were put in contact, so a barrier may lie between the gas and a structure here.", "known_errors": "Against 21 measured energies of atoms, CH₃, CO and NO on late transition metals, most at a higher coverage than ours, r²SCAN+rVV10 failed our check. It missed them by 0.55 eV on average (23% of their mean), always binding too strongly, and changes between like cases by 0.14 eV (38%). The other methods' errors in the energies were 20% in rev-vdW-DF2, 8% in vdW-DF2 and 8% in RPBE. For CO and NO alone r²SCAN+rVV10's error was 51%, and it put CO on another site on 4 of 5 metals where it is measured on top. None of those adsorbates had Br. Against the RPA on its own structures, on Cu, Ru, Mo and TiN, r²SCAN+rVV10 bound molecules more strongly by 0.42 eV on average (44%, in 38 cases), and atoms and radicals by 0.45 eV (12%, in 17). rev-vdW-DF2 did so by 21% and 13%. In 70 random cases, two searches that were at least as thorough as this one differed by over 0.05 eV in five (by up to 1.2 eV, or about 50%), and in a sixth only one of them found a minimum with the molecule whole. So a lower structure is missed in a few per cent or more. In 25 cases, 1.3 to 2 times the area moved the energy by 0.02 eV on average (1%), and 0.19 at most. On ten metallic faces two more held layers moved CO's and O's energies by 0.06 eV on average (2%), and by 0.13 at most.", "outcome": "No start stayed whole when DFT relaxed it, even one that began with no bond to the surface, so there is no value for the whole adsorbate. The rest is for the lowest product of those starts or of the same at other sites, which needn't be the lowest that there is.", "energy_of_that_product_eV": {"r²SCAN+rVV10": -3.89, "rev-vdW-DF2": -3.49, "vdW-DF2": -2.9, "RPBE": -2.75}, "agreement": "The 4 functionals agree on the sign. They span 1.14 eV, or 29% of r²SCAN+rVV10's value.", "in_r²SCAN+rVV10": {"geometry": {"about": "A bond here is a distance within 0.4 Å of the sum of two covalent radii, or 0.3 Å with H.", "binding": "It is split into 2 × Br (bonded to the surface's Al and Ni). Within the adsorbate 1 Br–Br bond opened.", "bonds_to_the_surface": {"adsorbate Br to surface Ni": {"ang": [2.54, 2.54, 2.57, 2.57], "bond_index_ICOBI": [0.16, 0.16, 0.15, 0.15]}, "adsorbate Br to surface Al": {"ang": [2.51, 2.52], "bond_index_ICOBI": [0.53, 0.53]}}, "height_of_its_lowest_Br_over_the_outermost_Al_and_Ni_ang": 2.0, "largest_move_in_the_slab_but_for_H_ang": {"Al": 0.13}, "shortest_distance_to_its_periodic_images_ang": 5.89}, "rVV10's_term_within_the_whole_eV": -0.34, "bader_charges_e": {"net_on_the_adsorbate's_atoms": -1.23, "at_its_closest_bonds_before_and_after": {"surface Al": [1.51, 1.78], "adsorbate Br": [0.0, -0.62], "surface Ni": [-1.81, -1.52]}}, "dipole_of_the_free_adsorbate_debye": 0.0, "work_function_clean_and_covered_eV": [4.87, 4.63], "d_band_centre_of_the_clean_site_from_the_fermi_level_eV": {"Ni": -1.65}, "other_relaxed_structures": [{"binding": "It is split into 2 × Br (bonded to the surface's Al and Ni). Within the adsorbate 1 Br–Br bond opened.", "energy_from_the_same_zero_eV": -3.8}], "structure": {"about": "In Å, from the slab's nearest atom, with z along the outward normal.", "cell_ang": [[11.43, 0.0, 0.0], [-5.715, 8.082, 0.0], [0.0, 0.0, 23.0]], "adsorbate": ["Br 0.08 1.58 1.95", "Br 2.87 -1.38 1.95"], "nearest_atoms_of_the_slab": ["Al 0.00 0.00 0.00", "Al 2.95 0.20 0.00", "Ni 1.49 -1.95 -0.10", "Ni 1.47 2.15 -0.10", "Ni 4.34 -1.94 -0.09", "Ni -1.39 2.14 -0.09", "Al 0.07 4.21 -0.01", "Al 2.88 -4.01 -0.01", "Al 5.80 0.10 0.03", "Al -2.85 0.09 0.03"]}}, "as_the_other_functionals_relaxed_it": {"rev-vdW-DF2": {"lattice_longer_by_percent": 0.8, "bond_from_its_Br_to_Al_ang": 2.53}, "vdW-DF2": {"lattice_longer_by_percent": 2.8, "bond_from_its_Br_to_Al_ang": 2.49}, "RPBE": {"lattice_longer_by_percent": 2.1, "bond_from_its_Br_to_Al_ang": 2.56}}, "orbital_levels_from_the_vacuum_eV": {"about": "An empty level within 1.2 eV of the vacuum is left out.", "r²SCAN+rVV10": {"free_adsorbate": {"highest_filled": -7.11, "lowest_empty": -4.46}}}, "runs_below": "They are those on the slab with its adsorbate, and any that ran out of memory. The references' had like inputs, and are left out with their warnings. The first steps were stopped after six on purpose, which the DFT code can call a failure.", "run_times": ["relaxations with a learned potential, and not DFT (66 atoms): 9 s on one shared H100.", "search for poses with the learned potential PET-MAD-S 1.6.0 and D3 (66 atoms): 322 s on 16 vCPUs (Intel Xeon).", "r²SCAN+rVV10 first steps from several poses in the DFT code, 2 runs (66 atoms): 195 to 708 s each on 8 vCPUs (Intel Xeon).", "r²SCAN+rVV10 relaxation, 2 runs (66 atoms): 47 to 125 s each on 8 vCPUs (AMD EPYC).", "r²SCAN+rVV10 single point, 2 runs (66 atoms): 215 to 599 s each on 8 vCPUs (AMD EPYC, Intel Xeon).", "rev-vdW-DF2 relaxation (66 atoms): 115 s on 8 vCPUs (Intel Xeon).", "rev-vdW-DF2 single point (66 atoms): 51 s on 8 vCPUs (AMD EPYC).", "vdW-DF2 relaxation (66 atoms): 146 s on 8 vCPUs (Intel Xeon).", "vdW-DF2 single point (66 atoms): 48 s on 8 vCPUs (AMD EPYC).", "RPBE relaxation (66 atoms): 40 s on 8 vCPUs (AMD EPYC).", "RPBE single point (66 atoms): 140 s on 8 vCPUs (Intel Xeon)."]}